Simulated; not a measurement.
{"formula": "Sc2Rh2In", "space_group": "Immm", "property": "relaxed structure and formation energy", "method": {"name": "r²SCAN", "program": "dft", "known_error": "On alloys and other crystals with few anions or none in our tests, it missed measured formation enthalpies by 0.05 eV per atom and volumes by 1.5% on average. Its competing phases and elements may have used any of our builds. Put on one zero, their energies agreed within 0.13 meV per atom in nine of ten, but about one magnetic run in fifty ended in another state."}, "notes": ["A learned potential took the relaxation's first steps, and DFT finished it. No distortion of lower symmetry was looked for, except any that an order of spins or orbitals brings, so the crystal may be unstable against one.", "The hull is built from a list of measured and predicted phases of these elements, in the same method. Most of those were relaxed by a learned potential and then loosely by DFT, which in a few left the potential's cell as it was.", "In our tests the cohesive energies of 22 transition metals missed by 0.4 eV per atom on average, and a compound carries its elements' errors in proportion.", "The states at the Fermi level are averaged over about 0.1 eV.", "The formation energy is relative to hcp Sc (ferromagnetic in r²SCAN, unlike the real metal; the moments lower that metal by about 40 meV per Sc atom), fcc Rh and tetragonal In.", "Our list of phases has no other structure of this formula, so none was compared."], "values": {"formation_energy_eV_per_atom": -0.819, "energy_above_hull_meV_per_atom": 113, "cohesive_energy_eV_per_atom": 5.09, "band_gap_eV": 0.0, "states_at_fermi_level_per_eV_per_atom": 0.64, "unenhanced_sommerfeld_coefficient_mJ_per_K2_per_mol_of_atoms": 1.5, "density_g_per_cm3": 7.32, "volume_Å3_per_atom": 18.63, "magnetic_order": "none", "dimensions_of_bonding": 3, "is_polar": false, "nearest_neighbours_Å": {"Rh–Rh": 2.6, "Rh–In": 2.69, "Sc–Rh": 2.69}, "neighbours": {"Sc": "6 Rh (2 at 2.69 and 4 at 2.97 Å), 5 Sc (1 at 3.03 and 4 at 3.67 Å) and 4 In (2 at 3.11 and 2 at 3.23 Å)", "Rh": "2 Rh at 2.60 and 3.10 Å, 2 In at 2.69 Å and 6 Sc (2 at 2.69 and 4 at 2.97 Å)", "In": "4 Rh at 2.69 Å and 8 Sc (4 at 3.11 and 4 at 3.23 Å)"}, "lowest_mixture_of_other_formulas": [{"formula": "Sc3Rh4In", "space_group": "Im-3m", "share_of_atoms": 0.686, "formation_energy_eV_per_atom": -1.007, "structure_is_from": "our own calculations"}, {"formula": "Sc5Rh2In4", "space_group": "Pbam", "share_of_atoms": 0.314, "formation_energy_eV_per_atom": -0.769, "structure_is_from": "the Materials Project"}], "energy_above_that_mixture_meV_per_atom": 113}, "structure": {"cell": {"a": 4.394, "b": 5.708, "c": 7.427}, "sites": [["Sc", "4i", 0, 0, 0.296], ["Rh", "4g", 0, 0.272, 0], ["In", "2b", 0, 0.5, 0.5]], "relaxed_in": "r²SCAN", "before_relaxation": {"source": "a guess, made by putting other elements into a known structure and scaling its cell", "space_group": "Immm", "cell": {"a": 4.219, "b": 5.661, "c": 7.888}, "sites": [["Sc", "4i", 0, 0, 0.2962], ["Rh", "4g", 0, 0.2733, 0], ["In", "2b", 0, 0.5, 0.5]]}}, "notes_on_the_results": {"notes": ["No lower state came from starting with parallel or opposed spins."]}, "run_times": {"relaxation_and_ground_state": ["The learned potential PET-MAD, first guess at the structure, which DFT may not use (5 atoms): 14 s on 4 vCPUs (AMD EPYC).", "r²SCAN single point, 9 runs: from 6 s (5 atoms, 360 k-points, light settings) to 22 s (10 atoms, 180 k-points, spin-polarised, light settings) on 4 vCPUs (AMD EPYC), summing to 1.9 min.", "r²SCAN single point, 2 runs (10 atoms, 180 k-points, spin-polarised, light settings): 12 to 14 s each on 16 vCPUs (AMD EPYC).", "r²SCAN relaxation (5 atoms, 576 k-points, 5 steps): 19 s on 4 vCPUs (AMD EPYC).", "r²SCAN single point with band energies (5 atoms, 576 k-points, bands at 398 k-points): 15 s on 4 vCPUs (AMD EPYC).", "Together these used 18 vCPU-minutes."]}}